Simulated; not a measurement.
{"material": "amorphous SiO₂/largely crystalline HfO₂ with an oxide layer of 75% Tb and 25% Pr", "family": "dipole layers between amorphous silica and largely crystalline hafnia", "design": {"dopant": "Pr", "codopant": "Tb", "share": 75}, "added_cations_1e14_per_cm2": {"Pr": 1.81, "Tb": 5.44}, "method": "Learned potentials made this structure. NEP89 quenched the two films, and PET-MAD relaxed them, and then, with every mass set to 25 u, melted the middle of the stack at 5000 K, held it at 3200 K for 4.5 ps, cooled it to 1400 K in 9 ps and then to 100 K, and relaxed it. r²SCAN in our DFT code at 500 eV (PAW, Γ point, dipole correction) then relaxed it for up to 12 steps, towards 0.12 eV/Å. Atoms tagged 0 stayed where the potentials put them, and those tagged 2 moved as one body. The undoped stacks' and crystalline oxides' values were calculated beforehand in our DFT code, with the same PAW files. A threshold shift is the vacuum step of a blank, which is the same stack with a layer of HfO₂, less this stack's. The learned potential is poor for open 4f shells, so it melted La in place of Pr, and only the DFT relaxation tells the two apart. There Pr is trivalent, with its 4f electrons held in the core, so their levels are left out of the gap. The learned potential is poor for open 4f shells, so it melted Y in place of Tb, and only the DFT relaxation tells the two apart. There Tb is trivalent, with its 4f electrons held in the core, so their levels are left out of the gap.", "check_against_measurements": "This method missed its check: for six elements, differences between mean shifts were 0.32 V off, where 0.25 was allowed and predicting no change gives 0.44. That supports a large change's direction, and not its size. The other quantities are unchecked. No measured shift was compared for Pr. No measured shift was compared for Tb.", "limits": "There is no silicon channel, gate metal or fixed charge, and the layer was put at the interface by hand. The potentials have no explicit long-range electrostatics. PET-MAD's energies favour large dipoles more than r²SCAN's do, so it probably exaggerates differences between layers. The slab's free faces can set its gap. The melt's height is fixed by an assumed volume for each oxide, which the added thickness mostly repeats.", "note": "This is one small glass. Its step scatters from glass to glass by 0.6 to 1.2 V, depending on the layer, so only the mean of many is a prediction. A state's shares are as our DFT code divides it among the atoms, and another division would give other shares.", "caution": "Some of these results are doubtful; see the notes after them.", "zero_of_the_shifts": "The blank only adds HfO₂ to HfO₂, which should shift nothing, yet its vacuum step lies 0.26 ± 0.05 V from that of the stack with no layer, for an unknown cause. So the zero of these shifts is unsure by about that much, and those from the blank were mostly more negative than the measured ones.", "threshold_shift_of_all_cells_V": {"mean": -0.464, "standard_error": 0.074, "cells": 128, "mean_from_the_stack_with_no_layer": -0.199}, "r2SCAN": {"vacuum_step_hafnia_less_silica_eV": -1.138, "slab_gap_eV": 4.344, "highest_filled_state_shares": {"O": 0.95, "Si": 0.0, "Hf": 0.04, "Pr": 0.0, "Tb": 0.0}, "lowest_empty_state_shares": {"O": 0.59, "Si": 0.03, "Hf": 0.24, "Pr": 0.06, "Tb": 0.09}, "threshold_shift_V": -0.806, "largest_force_left_eV_per_angstrom": 0.139, "dopants": {"Pr": {"effective_coordination_number": 6.52, "oxygen_bond_angstrom": 2.443, "share_of_its_oxygens_on_Si": 0.64, "share_of_its_oxygens_on_Hf": 0.43}, "Tb": {"effective_coordination_number": 5.68, "oxygen_bond_angstrom": 2.284, "share_of_its_oxygens_on_Si": 0.59, "share_of_its_oxygens_on_Hf": 0.44}}, "Si_O_Si_bridges": 41, "oxygens_on_one_Si": 14, "O_O_bonds": 0}, "structure_from_the_learned_potentials": {"cell_angstrom": [10.5, 10.5, 29.0], "elements": "O O O O O Si Si O Si Si Si Si O O O O O O Si O O O Si O Si Si O Si Si O O O O O O Si O O O O Si O O O O Si Si Si O O O Si Si Si O O O O O O O Si O O O Si O O Si Si O O Hf Hf O Hf Hf O Hf O O O O O Hf O O O O Hf O O Hf Hf Hf Hf Hf O Hf O O Hf Hf O O O O O O O O Hf O O Hf O Hf O O O O O Hf O O Hf O O O O O Hf O O O O Hf O Hf O O O Hf O Pr O Tb O Tb O O Tb Pr O O O O Tb O Tb O O Tb O", "tags": "11100010101011010011110001001100010111001110101101010011110111000111000021212112221112111112212111112221211122222222222121111112212221112112122211111111111111111111", "positions_angstrom": [[7.321, 0.631, 9.834], [1.0, 8.058, 9.115], [8.859, 9.077, 12.695], [3.056, 2.138, 5.262], [9.836, 2.84, 7.555], [6.588, 8.017, 8.512], [8.233, 5.643, 13.464], [6.633, 6.939, 7.308], [2.612, 8.247, 9.176], [5.746, 5.693, 6.82], [8.936, 2.939, 12.409], [9.728, 3.36, 6.001], [9.494, 9.786, 10.351], [6.229, 10.229, 14.316], [7.892, 8.933, 8.357], [2.762, 2.889, 13.769], [4.562, 0.267, 6.43], [6.863, 2.815, 7.495], [5.979, 6.913, 11.533], [2.085, 1.115, 11.807], [7.835, 2.817, 11.23], [6.428, 7.426, 10.021], [1.737, 2.535, 6.096], [1.404, 1.349, 7.172], [3.181, 6.99, 6.675], [0.392, 6.668, 9.711], [0.522, 5.616, 8.504], [4.098, 9.515, 7.296], [9.726, 8.603, 11.41], [4.337, 1.488, 18.075], [2.936, 9.624, 8.448], [5.341, 8.984, 8.185], [10.031, 4.957, 6.126], [3.05, 8.249, 10.737], [1.696, 6.51, 6.274], [1.219, 2.263, 11.015], [5.752, 7.14, 15.25], [0.75, 8.555, 12.044], [3.284, 7.019, 8.31], [5.412, 4.876, 8.181], [5.418, 0.956, 13.655], [0.647, 1.703, 9.614], [5.007, 5.648, 11.471], [1.871, 3.975, 6.865], [5.488, 2.213, 14.68], [6.883, 3.196, 5.9], [1.975, 7.532, 11.737], [2.416, 1.344, 13.386], [3.531, 8.483, 6.174], [2.675, 6.904, 13.014], [0.426, 2.668, 5.14], [5.67, 5.548, 15.039], [5.512, 3.273, 8.295], [0.095, 1.511, 8.128], [9.567, 7.178, 10.545], [7.437, 6.528, 12.344], [1.416, 6.218, 10.919], [9.157, 4.496, 12.831], [6.562, 4.777, 5.771], [5.86, 1.291, 12.092], [7.022, 4.909, 14.32], [8.497, 10.208, 9.152], [9.449, 0.382, 8.03], [4.343, 6.039, 6.095], [8.344, 2.953, 5.293], [6.647, 1.816, 10.748], [5.627, 2.681, 9.806], [5.527, 8.091, 12.56], [0.892, 5.282, 6.966], [4.426, 1.811, 6.053], [4.299, 2.592, 7.476], [5.72, 2.302, 5.205], [7.445, 1.572, 23.43], [0.383, 2.253, 19.826], [2.192, 0.428, 23.849], [0.363, 7.889, 19.623], [3.944, 1.579, 23.429], [7.407, 9.222, 18.194], [9.124, 10.411, 17.633], [2.189, 5.682, 23.857], [0.442, 2.832, 21.85], [9.192, 8.122, 23.798], [4.013, 9.413, 18.106], [9.202, 9.108, 20.19], [4.028, 2.737, 19.751], [5.697, 0.428, 23.852], [7.561, 6.334, 18.159], [5.688, 4.691, 16.442], [2.35, 1.48, 19.732], [7.534, 2.442, 19.783], [2.024, 4.448, 16.44], [0.439, 5.357, 22.042], [3.94, 6.832, 23.427], [2.502, 0.422, 18.011], [9.192, 9.49, 22.32], [5.868, 5.161, 18.471], [7.574, 7.846, 19.673], [2.414, 6.801, 19.286], [9.17, 5.041, 18.426], [1.863, 8.235, 15.514], [9.19, 5.68, 23.86], [0.441, 1.575, 23.43], [5.693, 9.493, 22.324], [5.709, 4.031, 20.194], [5.692, 5.684, 23.856], [2.099, 9.225, 20.136], [2.256, 3.995, 20.199], [5.702, 9.252, 20.206], [7.444, 0.107, 22.032], [5.691, 2.87, 23.804], [9.193, 2.867, 23.812], [2.191, 9.496, 22.32], [2.189, 8.123, 23.793], [0.441, 8.083, 21.84], [7.442, 6.829, 23.429], [0.441, 0.11, 22.034], [9.192, 4.239, 22.337], [7.451, 2.83, 21.851], [5.688, 8.124, 23.799], [3.964, 4.229, 18.277], [3.943, 8.084, 21.841], [9.176, 3.852, 20.189], [2.007, 5.016, 18.371], [9.036, 9.278, 15.743], [0.489, 0.972, 18.081], [5.784, 0.048, 18.612], [9.266, 6.618, 19.918], [7.447, 8.079, 21.842], [3.941, 5.356, 22.044], [5.771, 1.436, 20.097], [3.945, 0.11, 22.036], [5.692, 4.244, 22.334], [2.194, 2.87, 23.804], [2.449, 1.596, 16.448], [9.137, 1.27, 19.725], [7.412, 3.789, 18.288], [0.44, 6.831, 23.426], [9.306, 4.258, 16.489], [3.846, 8.132, 19.736], [9.191, 0.423, 23.85], [7.292, 1.22, 17.891], [7.444, 5.356, 22.043], [2.189, 4.243, 22.333], [3.944, 2.832, 21.847], [3.737, 8.435, 14.462], [8.49, 2.083, 13.703], [7.264, 8.348, 14.045], [3.804, 0.434, 13.661], [10.468, 7.541, 16.058], [5.43, 6.837, 19.456], [9.316, 1.303, 16.123], [3.798, 3.281, 15.817], [7.526, 2.852, 15.921], [10.364, 2.37, 11.955], [0.321, 6.264, 17.957], [0.447, 3.638, 18.398], [0.037, 8.888, 17.916], [3.274, 4.75, 12.348], [1.154, 0.818, 14.247], [9.634, 0.234, 14.144], [8.974, 6.702, 14.42], [4.306, 5.052, 14.368], [0.53, 2.732, 16.326], [2.087, 3.58, 10.962]]}, "structure_after_r2SCAN": {"cell_angstrom": [10.5, 10.5, 29.0], "elements": "O O O O O Si Si O Si Si Si Si O O O O O O Si O O O Si O Si Si O Si Si O O O O O O Si O O O O Si O O O O Si Si Si O O O Si Si Si O O O O O O O Si O O O Si O O Si Si O O Hf Hf O Hf Hf O Hf O O O O O Hf O O O O Hf O O Hf Hf Hf Hf Hf O Hf O O Hf Hf O O O O O O O O Hf O O Hf O Hf O O O O O Hf O O Hf O O O O O Hf O O O O Hf O Hf O O O Hf O Pr O Tb O Tb O O Tb Pr O O O O Tb O Tb O O Tb O", "tags": "11100010101011010011110001001100010111001110101101010011110111000111000021212112221112111112212111112221211122222222222121111112212221112112122211111111111111111111", "positions_angstrom": [[7.287, 0.579, 9.714], [1.022, 8.044, 9.142], [8.704, 8.968, 12.5], [3.056, 2.138, 5.262], [9.836, 2.84, 7.555], [6.588, 8.017, 8.512], [8.389, 5.46, 13.281], [6.633, 6.939, 7.308], [2.63, 8.252, 9.193], [5.746, 5.693, 6.82], [8.963, 2.762, 12.244], [9.728, 3.36, 6.001], [9.528, 9.775, 10.292], [6.189, 9.941, 14.264], [7.892, 8.933, 8.357], [2.984, 2.756, 13.526], [4.562, 0.267, 6.43], [6.863, 2.815, 7.495], [6.04, 6.802, 11.489], [2.229, 1.041, 11.615], [7.857, 2.719, 11.072], [6.462, 7.41, 10.01], [1.737, 2.535, 6.096], [1.404, 1.349, 7.172], [3.181, 6.99, 6.675], [0.432, 6.643, 9.717], [0.522, 5.616, 8.504], [4.098, 9.515, 7.296], [9.668, 8.54, 11.3], [4.567, 0.884, 17.632], [2.936, 9.624, 8.448], [5.341, 8.984, 8.185], [10.031, 4.957, 6.126], [3.03, 8.272, 10.773], [1.696, 6.51, 6.274], [1.251, 2.184, 10.974], [5.945, 6.914, 15.216], [0.658, 8.574, 12.05], [3.284, 7.019, 8.31], [5.412, 4.876, 8.181], [5.51, 0.708, 13.502], [0.674, 1.67, 9.58], [5.001, 5.595, 11.353], [1.871, 3.975, 6.865], [5.649, 1.996, 14.444], [6.883, 3.196, 5.9], [1.948, 7.599, 11.795], [2.575, 1.225, 13.194], [3.531, 8.483, 6.174], [2.596, 7.037, 13.141], [0.426, 2.668, 5.14], [5.852, 5.338, 14.889], [5.512, 3.273, 8.295], [0.095, 1.511, 8.128], [9.561, 7.116, 10.474], [7.505, 6.358, 12.236], [1.431, 6.254, 10.979], [9.278, 4.312, 12.595], [6.562, 4.777, 5.771], [5.934, 1.05, 11.953], [7.203, 4.724, 14.161], [8.504, 10.196, 9.116], [9.449, 0.382, 8.03], [4.343, 6.039, 6.095], [8.344, 2.953, 5.293], [6.639, 1.729, 10.652], [5.593, 2.641, 9.794], [5.602, 7.922, 12.573], [0.892, 5.282, 6.966], [4.426, 1.811, 6.053], [4.299, 2.592, 7.476], [5.72, 2.302, 5.205], [7.629, 0.902, 23.069], [0.686, 1.698, 19.404], [2.376, -0.242, 23.489], [0.527, 7.36, 19.294], [4.128, 0.909, 23.069], [7.638, 8.731, 17.819], [9.292, 10.086, 17.31], [2.373, 5.012, 23.497], [0.625, 2.162, 21.49], [9.376, 7.452, 23.438], [4.276, 8.831, 17.727], [9.371, 8.53, 19.885], [4.192, 2.037, 19.348], [5.88, -0.242, 23.492], [7.71, 5.819, 17.866], [5.856, 4.374, 16.208], [2.542, 0.806, 19.238], [7.734, 1.889, 19.415], [2.178, 4.174, 16.1], [0.623, 4.687, 21.682], [4.124, 6.162, 23.067], [2.665, -0.169, 17.289], [9.376, 8.82, 21.96], [6.028, 4.626, 18.25], [7.747, 7.325, 19.31], [2.684, 6.225, 18.908], [9.364, 4.564, 18.094], [2.241, 8.75, 15.849], [9.374, 5.01, 23.5], [0.625, 0.905, 23.07], [5.877, 8.823, 21.964], [5.89, 3.384, 19.853], [5.876, 5.014, 23.496], [2.269, 8.573, 19.823], [2.387, 3.306, 19.828], [5.92, 8.67, 19.836], [7.628, -0.563, 21.672], [5.875, 2.2, 23.444], [9.377, 2.197, 23.452], [2.375, 8.826, 21.96], [2.372, 7.453, 23.432], [0.625, 7.413, 21.48], [7.626, 6.159, 23.069], [0.625, -0.56, 21.674], [9.375, 3.569, 21.977], [7.635, 2.16, 21.491], [5.872, 7.454, 23.438], [4.128, 3.64, 17.945], [4.126, 7.414, 21.48], [9.356, 3.271, 19.836], [2.189, 4.498, 18.06], [9.325, 8.977, 15.358], [0.715, 0.51, 17.544], [5.977, -0.516, 18.233], [9.457, 6.061, 19.586], [7.63, 7.409, 21.482], [4.125, 4.686, 21.684], [5.957, 0.84, 19.729], [4.129, -0.56, 21.676], [5.876, 3.574, 21.974], [2.378, 2.2, 23.444], [2.706, 1.345, 16.072], [9.377, 0.722, 19.224], [7.61, 3.301, 17.973], [0.624, 6.161, 23.066], [9.484, 3.888, 16.134], [4.041, 7.607, 19.373], [9.374, -0.247, 23.49], [7.45, 0.75, 17.51], [7.628, 4.686, 21.683], [2.373, 3.573, 21.973], [4.128, 2.162, 21.487], [4.125, 8.338, 14.419], [8.464, 1.876, 13.487], [7.522, 8.127, 14.121], [3.886, 0.221, 13.481], [10.892, 7.396, 15.799], [5.611, 6.27, 19.212], [9.424, 0.986, 15.773], [4.007, 3.048, 15.587], [7.658, 2.519, 15.689], [10.38, 2.067, 11.905], [0.53, 5.86, 17.617], [0.613, 3.155, 18.026], [0.065, 8.436, 17.649], [3.258, 4.759, 12.279], [1.254, 0.818, 14.032], [9.779, 0.085, 13.775], [9.226, 6.488, 14.187], [4.461, 4.972, 14.194], [0.711, 2.368, 15.902], [1.953, 3.591, 10.978]]}, "notes_on_the_results": {"known_limit": "Where our DFT code holds a lanthanide's 4f shell in the core, it uses pslibrary's PAW files with an added f projector. That projector was set by agreement with VASP, so a repeat in VASP isn't wholly independent. "}, "run_times": ["melt and quench of 2 cells with the learned potential PET-MAD, 64 runs (164 atoms): 2,642 to 5,636 s each on 4 vCPUs (AMD EPYC, Intel Xeon).", "r²SCAN relaxation in our DFT code, 128 runs (164 atoms): 145 to 1,518 s each on 16 vCPUs (AMD EPYC, Intel Xeon).", "HSE06 single point in our DFT code, 4 runs (164 atoms): 459 to 726 s each on 16 vCPUs (AMD EPYC)."]}